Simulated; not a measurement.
{"formula": "ScHf2Co4Si4", "space_group": "Immm", "property": "orbital make-up of the electronic states", "method": {"name": "r²SCAN, with Löwdin's projections of the states", "program": "our DFT code", "known_error": "In our tests on 61 crystals, our DFT code and VASP agreed within 0.05 eV on a centre and 1 point on a share nine times in ten, but another choice of orbitals often changes a share by 10 to 60% of itself, and typically moves a centre by 0.1 eV, or by 0.3 for an early metal's d and 0.7 for a metal's p."}, "notes": ["Our DFT code projects the states on free atoms' orbitals, made orthogonal by Löwdin's method, and our own script averages over energy, so counts and shares are approximate.", "A shell's centre is the mean energy of the middle 80% of its filled states, over all its element's atoms, and its marks are the means around their 10% and 90% points. Its count includes its share of the bonds, so a formally empty shell has one too.", "Energies are from the Fermi level, and states are counted down to −12 eV, or −17 for Sc 3d, Hf 5d and Si 3p. A shell may have gaps between its marks, so its centre is a mean and needn't be a level. Weight in a distant band can pull a mark far out, and the centre too.", "Densities of states are of both spins, and are converged to about 5%, except beside narrow peaks and in dips. Those at the Fermi level are averaged over about 0.1 eV, so beside a steep edge they take in its tail.", "The rest of the states lies in shells that aren't named, such as most elements' outer s, or in no orbital, as between the atoms. Most metals' empty p shells aren't projected on, so their neighbours' counts and shares take in part of that weight.", "The d shell of Sc is wide enough to take in part of the neighbours' states, so its weight in the filled states and at the Fermi level can be too high.", "These states are calculated without spin–orbit coupling, which would split Hf 5d.", "The remaining notes are on the crystal's structure and ground state.", "r²SCAN puts the magnetic metals Cr, Fe and Co too low in energy beside many of their compounds, so one that has been made can seem unstable, most of all where that element is among its competing phases.", "r²SCAN can give a metal moments that are too large, or that the real one lacks, and can choose the wrong order."], "caution": "The crystal's structure or ground state is in some doubt; see the notes after the results.", "values": {"filled_shells": {"Sc 3d": {"electrons_per_atom": 2.0, "centre_eV": -2.25, "lower_mark_eV": -6.2, "upper_mark_eV": -0.4}, "Hf 5d": {"electrons_per_atom": 3.2, "centre_eV": -3.06, "lower_mark_eV": -7.6, "upper_mark_eV": -0.8}, "Co 3d": {"electrons_per_atom": 8.0, "centre_eV": -1.95, "lower_mark_eV": -3.8, "upper_mark_eV": -0.6}, "Si 3p": {"electrons_per_atom": 3.1, "centre_eV": -3.66, "lower_mark_eV": -6.3, "upper_mark_eV": -1.2}}, "states_at_the_fermi_level_per_eV_per_atom": 0.45, "mean_states_per_eV_per_atom_in_ranges_from_the_fermi_level": {"−1.5 to 0 eV": 1.01, "−0.3 to 0 eV": 0.5, "0 to 0.3 eV": 0.48, "0 to 1.5 eV": 0.47}, "shares_at_the_fermi_level_percent": {"Co 3d": 55, "Si 3p": 16, "Hf 5d": 13, "Sc 3d": 9, "the rest": 7}, "states_at_the_fermi_level_per_eV_per_atom_of_its_element": {"Sc 3d": 0.45, "Hf 5d": 0.33, "Co 3d": 0.67, "Si 3p": 0.2}}, "structure": {"cell": {"a": 3.776, "b": 6.427, "c": 12.529}, "sites": [["Sc", "2a", 0, 0, 0], ["Hf", "4j", 0.5, 0, 0.372], ["Co", "8l", 0, 0.3023, 0.3245], ["Si", "4h", 0, 0.1911, 0.5], ["Si", "4i", 0, 0, 0.2175]], "relaxed_in": "r²SCAN", "starting_structure": "a calculated one from the Open Quantum Materials Database"}, "ground_state": {"method": "r²SCAN", "program": "our DFT code", "energy_above_hull_meV_per_atom": 25, "magnetic_order": "ferromagnetic", "kind_of_order_is_decided_in_this_method": false}, "notes_on_the_results": {"notes": ["Within 1.5 eV of the Fermi level the density of states, per eV and atom and averaged over about 0.1 eV, is highest (1.56) at the lower end of that range. Within 1.5 eV of the Fermi level it is lowest (0.31) at +1.15 eV.", "The remaining notes are on the crystal's structure and ground state.", "The magnetic order is undecided, since the lowest states are too close to rank with confidence."]}, "run_times": {"this_property": ["Our DFT code, r²SCAN single point with density of states (11 atoms, 10×10×10 k-mesh, 18×18×18 k-mesh for the density of states, spin-polarised): 2.5 min on 16 vCPUs (AMD EPYC)."]}}